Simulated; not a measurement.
{"formula": "Ag2MgGeSe4", "space_group": "I-4", "property": "Raman spectrum", "method": {"name": "harmonic modes at Γ, from force constants by displacements in r²SCAN+rVV10, and Born charges and Raman tensors by perturbation theory in r²SCAN, with Placzek's formula for a powder's areas at 532 nm and 300 K, off resonance", "program": "The DFT code, with our own scripts for the modes, their symmetries and their areas", "known_error": "In our tests on 40 insulators, half of 110 measured Raman lines were met within 1.4%, and nine in ten within 7%; the line of largest area was the one that is measured strongest in 8 of 10 crystals (whose spectra we took from memory), and no efficiency was set against a measured one."}, "notes": ["Strongest means of largest area. Widths aren't calculated, and a narrow line may stand taller.", "Only a few kinds of bond are examined in naming a mode's motion, so it may also stretch others.", "The remaining notes are on the crystal's structure and ground state.", "r²SCAN+rVV10 puts Cu's and Ag's filled d levels too high, so such a compound's gap is typically 0.6 to 1.1 eV too narrow, and can close."], "caution": "Some of these results are doubtful; see the notes after them.", "values": {"lines_allowed_by_symmetry": 15, "strongest_line_cm-1": 204, "strongest_line_percent_of_area": 49, "strongest_line_efficiency_1e-9_per_cm_per_sr": 11000, "total_efficiency_1e-9_per_cm_per_sr": 22000, "lines": [{"frequency_cm-1": 14, "symmetry": "E", "area_percent_of_strongest": null, "kinetic_energy_and_motion": "Ag 64%, Se 33%"}, {"frequency_cm-1": 53, "symmetry": "B", "area_percent_of_strongest": 3, "kinetic_energy_and_motion": "Ag 80%"}, {"frequency_cm-1": 57, "symmetry": "B", "area_percent_of_strongest": 9, "kinetic_energy_and_motion": "Ag 46%, Se 34%"}, {"frequency_cm-1": 82, "symmetry": "E", "area_percent_of_strongest": 9, "kinetic_energy_and_motion": "Se 39%, Ag 37%, Ge 16%"}, {"frequency_cm-1": 130, "symmetry": "E", "area_percent_of_strongest": 8, "kinetic_energy_and_motion": "Se 48%, Ag 38%"}, {"frequency_cm-1": 150, "symmetry": "B", "area_percent_of_strongest": 14, "kinetic_energy_and_motion": "Se 76%, Ag 15%"}, {"frequency_cm-1": 153, "symmetry": "A", "area_percent_of_strongest": 8, "kinetic_energy_and_motion": "Se 100%"}, {"frequency_cm-1": 159, "symmetry": "A", "area_percent_of_strongest": 30, "kinetic_energy_and_motion": "Se 100%"}, {"frequency_cm-1": 160, "symmetry": "E", "area_percent_of_strongest": 15, "kinetic_energy_and_motion": "Se 68%, Ag 28%"}, {"frequency_cm-1": 162, "symmetry": "B", "area_percent_of_strongest": 4, "kinetic_energy_and_motion": "Se 65%, Ag 25%"}, {"frequency_cm-1": 204, "symmetry": "A", "area_percent_of_strongest": 100, "kinetic_energy_and_motion": "Se 100%"}, {"frequency_cm-1": 265, "symmetry": "E", "area_percent_of_strongest": 2, "kinetic_energy_and_motion": "Ge 59%, Se 41%; stretches Ge–Se"}, {"frequency_cm-1": 265, "symmetry": "B", "area_percent_of_strongest": 2, "kinetic_energy_and_motion": "Ge 57%, Se 42%; stretches Ge–Se"}, {"frequency_cm-1": 283, "symmetry": "B", "area_percent_of_strongest": "<1", "kinetic_energy_and_motion": "Mg 77%, Se 20%"}, {"frequency_cm-1": 287, "symmetry": "E", "area_percent_of_strongest": "<1", "kinetic_energy_and_motion": "Mg 79%, Se 20%"}], "optical_modes_by_where_symmetry_allows_them": {"Raman": "3A", "Raman and infrared": "6B + 6E"}, "mean_electronic_permittivity": 7.15}, "structure": {"cell": {"a": 5.997, "c": 11.311}, "sites": [["Ag", "2a", 0, 0, 0], ["Ag", "2c", 0, 0.5, 0.25], ["Mg", "2b", 0, 0, 0.5], ["Ge", "2d", 0, 0.5, 0.75], ["Se", "8g", 0.2252, 0.2665, 0.63]], "relaxed_in": "r²SCAN+rVV10", "starting_structure": "a calculated one from the Alexandria database"}, "ground_state": {"method": "r²SCAN+rVV10", "program": "dft", "energy_above_hull_meV_per_atom": 29, "magnetic_order": "none"}, "notes_on_the_results": {"notes": ["Its lines under 50 cm⁻¹ aren't counted among the strongest, in the shares or in the efficiencies. They lie close to the laser's own line, and their areas go nearly as the inverse square of an unsure frequency. As calculated, and in percent of the strongest line above 50 cm⁻¹, the area is 8 at 14 cm⁻¹.", "In the vibration at 204 cm⁻¹, with the largest move of an atom taken as 0.1 Å, the first-order changes of length include +0.10 Å for Ge–Se (2.37 Å long), −0.05 Å for Mg–Se (2.56 Å long) and −0.03 Å for Ag–Se (2.62 to 2.67 Å long).", "For the three strongest lines above 50 cm⁻¹, the sites with at least 15% of the kinetic energy are: Se (100%) in the A line at 204 cm⁻¹; Se (100%) in the A line at 159 cm⁻¹; Se (68%) and Ag1 (23%) in the E line at 160 cm⁻¹. An element's sites are numbered in the structure's order.", "With a least direct gap of only 0.99 eV in r²SCAN+rVV10, the Raman strengths are rough, and in our test a gap of 1.2 eV gave ZnO the wrong strongest line. They grow fast as a gap narrows, so any error in the gap shows in them, and a laser of 2.33 eV that is near the real gap, or above it, gives other strengths, by resonance.", "The lowest frequency is too near zero to tell whether the crystal would distort, since for such a vibration a real one under 20 cm⁻¹ can't be told from an imaginary one.", "Polar modes are given at their transverse frequencies, with only the Raman area that is scattered within about 15 cm⁻¹ of those. Their longitudinal and oblique waves scatter at other frequencies, up to 306 cm⁻¹, and are left out of the lines, the total and the shares.", "A separate calculation of its harmonic spectrum, by frozen waves, found no imaginary mode at its own wavevectors."]}, "run_times": {"this_property": ["r²SCAN+rVV10 finite-difference Γ-point phonons with their ground state, 2 runs (8 atoms): 93 s (128 k-points) and 3.1 min (432 k-points) on 16 vCPUs (AMD EPYC).", "r²SCAN DFPT permittivity and Born charges with their ground state (8 atoms, 128 k-points, 432-point k-mesh for the density and further k-points of its own for the field's response): 7.6 min on 4 vCPUs (Intel Xeon).", "r²SCAN DFPT Raman tensors and χ⁽²⁾ with their ground state (8 atoms, 4×4×4 k-mesh, 12×12×12 k-mesh for the density and further k-points of its own for the field's response): 13 min on 16 vCPUs (AMD EPYC).", "Together these used 5.2 vCPU-hours."]}}